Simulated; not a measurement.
{"material": "amorphous C₆₁B₃₉ at 3.122 g/cm³", "nominal_atomic_percent": {"B": 39.0, "C": 61.0}, "how_its_cells_were_made": "Learned potentials (NEPs) cooled 6 melts of about 100 atoms (starting temperature 4600 to 5000 K) at 10 to 44 K/ps, at the stated density. Of several coolings of each, the amorphous one of lowest energy was annealed by the learned potential PET-MAD. The amorphous ones were 6 from NEP89. VASP, in r²SCAN+rVV10 without spin, then relaxed each glass's atoms at 0 K. Springs hindered gas molecules from forming while it was hot. The density is an input. So fast a quench leaves far more dangling bonds than a real film has, and the composition may really crystallise or unmix.", "cell": "Number 4 of 6. One cell's values scatter about the glass's.", "atoms_in_the_cell": {"B": 40, "C": 62}, "structure": {"method": "A learned potential's quench, last relaxed in r²SCAN+rVV10 by our DFT code.", "cubic_cell_side_angstrom": 8.555, "positions_angstrom": {"B": [[7.09, 7.19, 6.16], [3.16, 5.14, 4.99], [5.16, 3.71, 5.55], [8.4, 5.64, 7.11], [6.42, 3.72, 4.02], [5.8, 5.06, 4.79], [7.07, 4.9, 7.94], [6.06, 0.93, 2.82], [7.3, 8.36, 1.51], [3.71, 8.41, 6.64], [5.75, 7.62, 1.84], [6.38, 7.29, 0.27], [2.72, 2.38, 0.49], [7.94, 3.36, 4.83], [1.71, 7.21, 3.91], [6.87, 5.54, 6.22], [6.23, 1.2, 0.92], [0.17, 0.15, 4.18], [1.65, 0.57, 2.23], [1.06, 8.15, 6.43], [3.84, 5.16, 3.2], [6.8, 0.72, 4.29], [4.55, 4.62, 1.68], [6.37, 2.9, 0.73], [5.92, 0.04, 6.65], [3.71, 7.55, 2.01], [1.98, 8.55, 0.14], [7.93, 3.52, 1.47], [4.68, 1.95, 6.32], [7.3, 7.71, 4.44], [3.76, 6.77, 8.38], [8.39, 8.55, 7.68], [7.95, 1.67, 5.09], [2.16, 5.61, 3.33], [7.31, 2.17, 3.45], [1.5, 4.22, 5.68], [4.69, 7.17, 4.67], [6.36, 3.75, 2.31], [3.47, 3.27, 2.76], [5.18, 4.76, 7.72]], "C": [[3.07, 2.72, 4.26], [3.1, 6.11, 2.1], [3.75, 1.29, 1.04], [6.05, 6.32, 2.76], [4.27, 1.97, 2.27], [0.62, 6.42, 4.91], [1.08, 7.5, 8.02], [4.81, 7.67, 0.58], [4.71, 0.68, 7.31], [1.69, 5.15, 0.15], [4.87, 0.64, 0.23], [2.97, 8.0, 4.32], [2.07, 2.01, 6.89], [6.99, 8.0, 7.53], [8.36, 2.69, 7.4], [0.73, 4.83, 3.34], [0.23, 4.78, 1.93], [3.94, 8.22, 3.37], [0.0, 7.63, 5.42], [5.99, 5.29, 1.73], [3.11, 0.47, 5.35], [5.16, 5.3, 6.28], [6.12, 3.49, 7.9], [8.27, 5.66, 4.04], [2.82, 0.14, 1.36], [1.29, 2.09, 2.5], [0.8, 8.04, 2.89], [0.83, 3.67, 4.32], [0.55, 6.14, 8.49], [1.1, 5.73, 6.1], [7.89, 1.23, 0.98], [3.24, 3.65, 5.42], [1.79, 0.92, 5.93], [1.56, 2.39, 3.98], [5.66, 2.3, 1.97], [2.99, 5.72, 0.62], [8.3, 6.06, 1.21], [6.05, 2.83, 6.56], [2.08, 3.12, 1.72], [0.16, 1.41, 8.23], [0.91, 1.34, 4.83], [6.84, 5.82, 0.63], [4.02, 6.22, 5.83], [7.67, 3.57, 8.36], [7.43, 6.67, 3.31], [7.35, 4.79, 4.84], [8.33, 2.16, 2.16], [5.09, 5.96, 3.79], [1.86, 6.89, 6.75], [4.02, 1.58, 4.76], [4.04, 4.63, 0.21], [1.18, 3.22, 6.94], [7.43, 2.47, 6.24], [1.35, 4.24, 1.29], [8.23, 7.29, 2.2], [3.31, 6.95, 6.93], [3.41, 2.78, 6.73], [1.72, 1.45, 8.25], [1.95, 4.06, 7.81], [4.55, 0.98, 3.44], [5.94, 8.09, 5.18], [3.25, 3.58, 8.0]]}}, "density": {"method": "It's an input.", "g_per_cm3": 3.12}, "pressure": {"method": "The static pressure at that density, in r²SCAN+rVV10 by our DFT code.", "known_error": "It was within 1.5 GPa of VASP's in 19 films. It depends on the quench, and isn't a prediction of a deposited film's stress.", "caution": "Some of these results are doubtful; see the notes after them.", "gpa": 26.9, "notes_on_the_results": {"caution": ["At this density the quenched network is strongly compressed, so the values below aren't those of a film that is free of stress."]}}, "thermal_conductivity": {"method": "Calculated by the harmonic theory of Allen and Feldman, in r²SCAN+rVV10 without spin, by our plane-wave PAW DFT code. That relaxed the cell's atoms again at its volume, to 0.003 eV/Å, and found its force constants by perturbation theory, at 500 eV and the k-point (¼, ¼, ¼). They were interpolated to 4×4×4 wavevectors. The long-ranged forces of the Born charges are left out in this cell, where the filled and empty levels at that k-point, which may be a defect's, lie within 0.5 eV, and the levels there are smeared by 0.05 eV. A mode's diffusivity sums its couplings to the others by the heat flux, and we gave that sum's delta function a Gaussian's standard deviation of 2.7 meV, which is four spacings of the lower half of the modes. The modes have Bose–Einstein statistics, and the structure is frozen at every temperature. Anharmonicity, the long free paths of sound waves, any electrons' heat and a film's interfaces are left out.", "known_error": "It failed its check, and can read far too low. For 17 films of silicon nitride, silicon and carbon at room temperature, it gave a median 0.7 of the measured value, and 0.4 to 1.0 for eight in ten. It told them apart no better than one constant does. Hydrogenated silicon came out at a third of the measured value, and a bulk diamond-like carbon at under a tenth. Three carbon films read 0.8 to 1.5 at room temperature, and 0.4 to 0.9 at 100 K.", "cautions": ["Some of these results are doubtful; see the notes after them."], "at_300_k_w_per_m_k": 2.15, "along_x_y_and_z_at_300_k_w_per_m_k": [2.0, 2.05, 2.4], "by_temperature_w_per_m_k": {"100 K": 0.47, "150 K": 0.924, "200 K": 1.39, "250 K": 1.8, "300 K": 2.15, "400 K": 2.66, "500 K": 3.0, "600 K": 3.21}, "notes_on_the_results": {"cautions": ["In this cell, halving or doubling the Gaussian changes the value at 300 K by 14%.", "In this cell, halving or doubling the Gaussian changes the value at 100 K by 45%."]}}, "run_times": ["r²SCAN+rVV10 relaxation, perturbation theory and Allen–Feldman sums in our DFT code (102 atoms): 304 s on 16 vCPUs (AMD EPYC)."]}